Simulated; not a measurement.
{"formula": "BaMgTe2O7", "space_group": "Ama2", "property": "Seebeck coefficient against doping and temperature", "of": {"carriers": "holes"}, "method": {"name": "Boltzmann equation at a constant relaxation time, on HSE06's bands with spin–orbit coupling, as our own script fitted them to its levels and r²SCAN's", "program": "The DFT code and BoltzTraP2 26.3.1"}, "notes": ["BoltzTraP2 interpolated the bands from 106 k-points that symmetry leaves distinct, and misses further points near the edges by about 2 meV.", "Each mass is that of one parabolic band with as many holes and the same conductivity or Seebeck coefficient.", "The values without an axis are for grains of all orientations side by side.", "While one sign of carrier conducts, the coefficient depends on how the relaxation time changes with energy, and not on its length. The second set of values has scattering in proportion to the density of states, which in doped crystals missed measurements by more, nearly always falling short, and sometimes had the wrong sign.", "Doping only moves the Fermi level in the static crystal's bands, which is crude at 10²¹ per cm³. Phonon drag and polarons are left out, and whether the crystal can be so doped or so heated isn't calculated.", "The remaining notes are on the crystal's structure and ground state.", "The gap in r²SCAN is typically 20 to 30% too narrow, by our tests."], "caution": "Some of these results are doubtful; see the notes after them.", "values": {"net_doping_per_cm3": [1e+18, 1e+19, 1e+20, 1e+21], "seebeck_coefficient_microvolt_per_K": {"300 K": [655, 457, 259, 71], "600 K": [731, 533, 335, 150], "900 K": [794, 596, 398, 210]}, "seebeck_coefficient_with_scattering_by_density_of_states_microvolt_per_K": {"300 K": [624, 426, 231, 34], "600 K": [687, 489, 290, 93], "900 K": [738, 540, 342, 148]}, "seebeck_coefficient_by_axis_microvolt_per_K": {"a": {"300 K": [656, 458, 260, 61], "600 K": [716, 518, 320, 126], "900 K": [773, 575, 377, 187]}, "b": {"300 K": [628, 429, 232, 55], "600 K": [715, 517, 320, 143], "900 K": [777, 579, 382, 194]}, "c": {"300 K": [718, 520, 327, 212], "600 K": [862, 664, 466, 270], "900 K": [888, 690, 491, 290]}}, "conductivity_over_relaxation_time_1e18_per_ohm_m_s": {"300 K": [0.013, 0.13, 1.2, 9.7], "600 K": [0.0085, 0.085, 0.83, 6.7], "900 K": [0.0059, 0.059, 0.58, 5.1]}, "conductivity_over_relaxation_time_by_axis_1e18_per_ohm_m_s": {"a": {"300 K": [0.031, 0.31, 3.1, 24], "600 K": [0.02, 0.2, 1.9, 15], "900 K": [0.013, 0.13, 1.2, 10]}, "b": {"300 K": [0.0052, 0.052, 0.49, 2.9], "600 K": [0.0029, 0.029, 0.28, 2.1], "900 K": [0.0019, 0.019, 0.18, 1.6]}, "c": {"300 K": [0.0016, 0.016, 0.16, 2.1], "600 K": [0.0026, 0.026, 0.27, 3.1], "900 K": [0.0031, 0.031, 0.31, 3.3]}}, "fermi_level_below_the_valence_band_top_eV": {"300 K": [-0.14, -0.08, -0.02, 0.08], "600 K": [-0.34, -0.22, -0.1, 0.04], "900 K": [-0.56, -0.39, -0.21, -0.01]}, "conductivity_mass_in_electron_masses": {"300 K": [2.2, 2.2, 2.3, 2.9], "600 K": [3.3, 3.3, 3.4, 4.2], "900 K": [4.8, 4.8, 4.9, 5.5]}, "seebeck_mass_in_electron_masses": {"300 K": [3.5, 3.5, 3.4, 2.5], "600 K": [3.1, 3.1, 3.1, 3.0], "900 K": [3.4, 3.4, 3.4, 3.5]}, "highest_power_factor_over_relaxation_time_1e10_W_per_m_K2_s": {"300 K": 10, "600 K": 16, "900 K": 22}, "doping_at_that_power_factor_per_cm3": {"300 K": 3e+20, "600 K": 7e+20, "900 K": 1e+21}, "seebeck_coefficient_at_that_power_factor_microvolt_per_K": {"300 K": 178, "600 K": 181, "900 K": 210}, "gap_of_these_bands_eV": 3.81}, "structure": {"cell": {"a": 5.579, "b": 15.279, "c": 7.324}, "sites": [["Ba", "4b", 0.25, 0.2088, 0], ["Mg", "4b", 0.25, 0.1175, 0.4856], ["Te", "4b", 0.25, 0.4221, 0.7383], ["Te", "4b", 0.25, 0.4263, 0.2553], ["O", "4a", 0, 0, 0.125], ["O", "4b", 0.25, 0.364, 0.4975], ["O", "4b", 0.25, 0.4857, 0.9641], ["O", "8c", 0.0057, 0.1439, 0.6879], ["O", "8c", 0.0061, 0.3444, 0.8089]], "relaxed_in": "r²SCAN", "starting_structure": "a measured one from the Crystallography Open Database"}, "ground_state": {"method": "r²SCAN", "program": "dft", "energy_above_hull_meV_per_atom": 0, "magnetic_order": "none"}, "notes_on_the_results": {"notes": ["The bands are r²SCAN's, corrected by a fit to HSE06's own levels at 62 k-points. Near the edges the fit misses a point that is left out of it by about 19 meV, on average.", "The bands have a gap of 3.81 eV, against a gap of 2.75 eV in r²SCAN with spin–orbit coupling.", "Within 0.3 eV of their top, the valence bands have maxima at Γ (one valley), at the zone-boundary point k = (0.5, 0.5, 0.5) (one valley, 0.12 eV lower), at the zone-boundary point k = (0.5, 0.5, 0.5) (one valley, 0.16 eV lower), at Γ (one valley, 0.20 eV lower) and further off at other points. Here k is in the reciprocal axes of the conventional cell. Near the valence band's top the fit misses one of HSE06's own levels by 75 meV, so a valley there may be only the fit's, and the holes' masses and coefficients may be well off. Valleys with a barrier of under 15 meV between them count as one.", "The highest power factor is sought among the dopings of 10¹⁷ to 10²¹ per cm³ that give the coefficient the carriers' own sign, and leave the Fermi level within 0.5 eV of the gap. At 900 K it is still rising at one of those limits."], "on_the_method": {"known_error": "In our only tests with gaps over 1 eV in r²SCAN, on three oxides and TiCoSb, whose gaps reach 2.2 eV, it fell short of all 14 measured coefficients, typically by a third."}}, "run_times": {"this_property": ["r²SCAN+SOC single point with band energies, 6 runs (22 atoms, 36 k-points): from 25 s (bands at 4 k-points) to 1.7 min (bands at 80 k-points) on 16 vCPUs (AMD EPYC), summing to 4.9 min.", "Gaussian-process model of a hybrid's correction to the bands, 5 runs: 1 to 3 s each on 4 vCPUs (Intel Xeon), summing to 9 s.", "HSE06+SOC single point with band energies, 9 runs (22 atoms, 3×3×3 k-mesh, bands at 6 k-points, light settings): 2.9 to 4.0 min each on 32 vCPUs (AMD EPYC), summing to 30 min.", "BoltzTraP2, band interpolation and Boltzmann transport (22 atoms, 32 bands, 106 irreducible k-points): 6 s on 4 vCPUs (Intel Xeon).", "BoltzTraP2, band interpolation and search for valleys (22 atoms, 32 bands, 106 irreducible k-points): 2 s on 4 vCPUs (Intel Xeon).", "Together these used 17 vCPU-hours."]}}